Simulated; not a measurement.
{"film": "amorphous SiOₓ with x = 1.5", "guest": "Cs", "method": "Plane-wave PAW DFT in our DFT code, at Γ, in fixed periodic cells with one added atom of the guest. Many starts were proposed by a learned potential, and r²SCAN found every structure here, with a cutoff of 330 eV, coarse grids and a held total spin. Energies are single points at those structures, with a free spin and the program's search for lower electronic states, in r²SCAN, r²SCAN+rVV10 and PBEsol at 570 eV, and in HSE06 and DD-PBE0 at 510 eV. (The cutoffs are smooth, and the program's warnings quote their upper ends, 10% higher.) Another method may prefer another site, spin or path than r²SCAN's. DD-PBE0 is PBE0 with 1/ε∞ of exact exchange, here 0.39. A full shell with a wide gap was tested for a magnetic state only in r²SCAN. There is no spin–orbit coupling, and no thermal or zero-point term. A cell's highest filled and lowest empty Kohn–Sham levels are given where they lie at the guest, shifted for its images, which can put them outside the gap.", "cells": "The film is modelled by 5 periodic cells, with no surface, which were chosen from 12 for a low energy and a wide gap. Each was built from chosen groups, with no dangling bond, by Wooten, Winer and Weaire's bond switching on our own rough springs, at a chosen 2.2 g/cm³, so its chemistry is assumed, and a deposited film has more defects. The learned potential PET-MAD-S 1.6 then relaxed each, with or without a brief anneal, and kept whichever of 60 or more local disturbances lowered it, and r²SCAN+rVV10 relaxed it to zero stress. This record uses 2 of them.", "check_against_measurements": "We found no measured energy of solution or charge level to check these against. Ten ions' bonds in silica, two silicate glasses and As₂Se₃ were a mean of 3.7% from those in X-ray absorption, and mostly too long, which missed our mark of 3%. The measured ions have compensating charges nearby, which these lack, and six are in a glass of another composition.", "known_errors": "Cells scatter by a median 0.14 eV, and in 10 trials another seed's first search moved the stablest energy by a mean of 0.15 eV (each about 6% of a typical one), and at worst by 0.65 eV. In cells four times as large, 9 energies at charge +1 moved by a mean of 0.02 eV (about 1%), 16 at +2 by 0.10 eV (2%), and 10 at higher charges by 0.25 eV (5%), and at worst by 0.53 eV. About a tenth of charged sites have a potential that is centred away from the guest, and can be further off. VASP's r²SCAN, at the same structures, differed from 21 energies of solution by a mean of 0.04 eV (1.5%). A search twice as hard found a site over 0.1 eV lower for 16 of 81 charges, and ended that much higher for 3. Real films have rarer and deeper sites, and other defects, than a few small cells do, and their density may differ.", "film_alone": {"atoms_in_a_cell": {"Si": 44, "O": 66}, "density_g_per_cm3": 2.22, "r²SCAN_permittivity_at_Γ_as_a_median_of_three_cells": {"static": 4.45, "optical": 2.58}, "gap_at_Γ_eV": {"r²SCAN": 3.25, "r²SCAN+rVV10": 3.2, "PBEsol": 2.83, "HSE06": 4.02, "DD-PBE0": 5.84}}, "definitions": "An energy of solution is that of moving one atom from its own crystal (bcc Cs, relaxed in each semilocal method on a dense mesh), or from the vacuum, to the lowest site found in a cell. Any electrons go to or from the middle of that method's gap. A real contact sets another Fermi level, and each eV higher adds the charge × 1 eV, so a negative energy needn't mean that the metal dissolves. A charge is the whole cell's, and needn't be the guest's oxidation state. Its images are corrected by Kumagai and Oba's scheme. Charges from 0 to +1 were tried. A learned potential relaxed over 100 starts in a cell, in its voids and its bonds, and at each charge r²SCAN relaxed the lowest few and some others. The guest replaces no atom, so a slow reaction with the film could end lower. A charge has values only if r²SCAN leaves no loose electron, hole or spin in the film in at least half of the cells, though the film's own bonds may take up or give a pair of electrons. A level under 0 or over the gap lies in a band. Two of the film's atoms count as bonded up to 0.33 Å over their covalent radii's sum, unless both are Si, Ge, B or P and they share two or more N, O or C neighbours. A bond is listed as broken or made only if their distance also changes by over 0.5 Å, and a metal's contacts with metals, Si or Ge aren't listed.", "stablest_charge_at_mid-gap": {"r²SCAN": "+1", "r²SCAN+rVV10": "+1", "PBEsol": "+1", "HSE06": "+1", "DD-PBE0": "+1"}, "its_mean_energy_of_solution_eV": {"from_its_crystal": {"r²SCAN": -1.89, "r²SCAN+rVV10": -2.17, "PBEsol": -1.64}, "from_the_free_atom": {"r²SCAN": -2.56, "r²SCAN+rVV10": -2.94, "PBEsol": -2.41, "HSE06": -2.29, "DD-PBE0": -2.43}}, "references'_moments_μB": {"the_free_atom": 1.0}, "methods_agree_on": {"the_sign_from_its_crystal": true, "the_sign_from_the_free_atom": true}, "by_charge": {"+1": {"mean_from_its_crystal_eV": {"r²SCAN": -1.89, "r²SCAN+rVV10": -2.17, "PBEsol": -1.64}, "mean_from_the_free_atom_eV": {"r²SCAN": -2.56, "r²SCAN+rVV10": -2.94, "PBEsol": -2.41, "HSE06": -2.29, "DD-PBE0": -2.43}, "r²SCAN_lowest_sites": {"cell 1": {"from_its_crystal_eV": -2.0, "charge_correction_in_that_eV": 0.42, "film's_bonds_changed": {"broken": {"Si–Si": 1, "Si–O": 1}, "made": {"Si–O": 1, "Si–Si": 1}}, "neighbours_Å": "O 2.99, O 3.11, O 3.23, O 3.31, O 3.38, O 3.45, O 3.49, O 3.50", "cell's_moment_μB": 0, "atoms_within_3.6_Å_of_the_guest_xyz": "O -1.62 -1.49 -2.02; O 0.56 2.07 2.26; O 1.68 -2.71 0.50; O -1.62 1.92 -2.16; O 0.52 -1.97 2.70; O 3.18 0.58 -1.22; O 2.62 2.20 0.66; O -2.73 -0.33 2.16"}, "cell 2": {"from_its_crystal_eV": -1.78, "charge_correction_in_that_eV": 0.44, "film's_bonds_changed": "none", "neighbours_Å": "O 2.95, O 3.12, O 3.12, O 3.18, O 3.24, O 3.37", "cell's_moment_μB": 0, "atoms_within_3.6_Å_of_the_guest_xyz": "O 1.17 -2.69 -0.33; O 2.10 1.83 -1.40; O -2.29 0.82 1.96; O -0.34 2.24 -2.23; O -3.19 0.30 -0.51; O 2.34 -1.72 1.70"}}}}, "charges_with_no_value": {"0": "In r²SCAN an electron lies in the film, away from the guest, in most or all of the cells."}, "doubts": ["Some of these results are doubtful; see the notes after them."], "notes_on_the_results": {"doubts": ["At charge +1 in cell 1, the film ends 0.75 eV lower in r²SCAN once the guest is taken out again, and that gain isn't counted."]}, "run_times": ["the guest's starting places, by geometry alone, 2 runs: 9 to 12 s each on 4 vCPUs (AMD EPYC 9755).", "relaxations with a learned potential, and not DFT, 8 runs (111 atoms): 6 to 35 s each on one shared H100.", "relaxations at each charge, in r²SCAN at the searches' cutoff, in our DFT code, 2 runs (111 atoms): 43 to 45 s each on one H100.", "single points in r²SCAN, then r²SCAN+rVV10, then PBEsol, with the search for lower states, in our DFT code, 4 runs (110 to 111 atoms): 56 to 130 s each on 8 vCPUs (AMD EPYC, AMD EPYC 9755).", "single points in HSE06, then DD-PBE0, with the search for lower states, in our DFT code, 2 runs (110 atoms): 13 to 14 s each on one H200.", "relaxations at each charge, in r²SCAN at the searches' cutoff, in our DFT code: 2 s on 4 vCPUs (AMD EPYC 9755).", "relaxations of the film with the guest taken out, in r²SCAN at the searches' cutoff, in our DFT code, 2 runs (110 atoms): 51 to 93 s each on 4 vCPUs (AMD EPYC 9755).", "single points in r²SCAN, with the search for lower states, in our DFT code (110 atoms): 59 s on 8 vCPUs (AMD EPYC 9755).", "single points in HSE06, then DD-PBE0, with the search for lower states, in our DFT code, 2 runs (111 atoms): 14 s each on one H100.", "the free atom in r²SCAN, in our DFT code (1 atoms): 30 s on 8 vCPUs (AMD EPYC).", "the free atom in r²SCAN+rVV10, in our DFT code (1 atoms): 37 s on 8 vCPUs (AMD EPYC).", "the free atom in PBEsol, in our DFT code (1 atoms): 22 s on 8 vCPUs (AMD EPYC).", "the free atom in HSE06, in our DFT code (1 atoms): 32 s on 8 vCPUs (AMD EPYC).", "the free atom in DD-PBE0, in our DFT code (1 atoms): 79 s on 8 vCPUs (AMD EPYC 9755).", "the guest's own crystal, relaxed in r²SCAN, in our DFT code (1 atoms): 26 s on 8 vCPUs (AMD EPYC).", "the guest's own crystal, relaxed in r²SCAN+rVV10, in our DFT code (1 atoms): 19 s on 8 vCPUs (AMD EPYC).", "the guest's own crystal, relaxed in PBEsol, in our DFT code (1 atoms): 12 s on 8 vCPUs (AMD EPYC)."]}